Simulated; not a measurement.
{"formula": "AgCoRhF6", "space_group": "P312", "property": "lattice thermal conductivity", "of": {"temperature_K": 600}, "method": {"name": "the phonons' Boltzmann equation with three-phonon, four-phonon and isotope scattering but none by spins, and wave-like tunnelling between branches, on forces from r²SCAN+U", "program": "The DFT code, phono3py 4.13 and FourPhonon 1.3, with our own scripts for the force constants", "known_error": "In our test of r²SCAN near 300 K on 7 crystals with such strongly damped phonons, it was typically a factor of 1.4 from the measured value, and mostly too low. None of those was a metal or a magnet, or held hydrogen."}, "notes": ["Co and Rh are ordered here on sites with like surroundings, over which a real sample may mix them at random. The conductivity is the ordered model's. Scattering by disorder is left out, so the disordered alloy's may be several times lower, above all where it mixes unlike masses.", "The conductivity is a mean over directions, for the perfect lattice as it is at 0 K, whether or not that survives to this temperature.", "The force constants were fitted to the forces in 158 randomly displaced supercells, with Born charges found by perturbation theory with PBEsol+U, on the crystal as relaxed in that, with a U of 3.32 eV on Co.", "The forces are those of the ferromagnetic state that was calculated, at 0 K. Heat that the spins carry is left out, and so is their scattering of phonons. That scattering would lower the lattice's part, above all where the spins are disordered. In our test at 300 K, MnF₂, MnO and MnTe, and NiO and Fe₂O₃ with a U, came out at 0.7 to 1.4 times their measured conductivities, but Cr₂O₃ at 3.4 times.", "The strongest bonds set the cubic forces' share, which says little of a loosely held atom.", "The carriers' medians are weighted by the heat that each mode carries, and that of the free path needn't be the product of the other two. These medians follow whichever modes still carry the heat, so more scattering can raise them.", "The carriers' speed along a direction is only its part that way, and the figures that name no direction are of the mean.", "Branches are counted from the lowest at each wavevector.", "The phonons' mesh has 1,331 wavevectors, and a listed mode's share of the heat is that of all its equivalent wavevectors together. The modes nearest Γ also stand for the longer waves that the mesh misses, so their shares, and those of the lowest frequencies, depend on the mesh. The four-phonon rates are sampled at random, so the lifetime and share of a mode that is scattered mostly that way can be far off.", "Tunnelling between branches is in the conductivity, and is left out of the shares of the heat and of the medians.", "The heat capacity and the diffusivity too are the vibrations' alone.", "Wavevectors q are in the reciprocal axes of the conventional cell.", "The remaining notes are on the crystal's structure and ground state.", "In our tests on five chlorides and bromides, the gap in r²SCAN with a U was up to 1.5 eV too narrow. We have tested no fluoride, whose gap may be several eV too narrow.", "r²SCAN+U can choose the wrong magnetic order, or give one to a crystal that really has none."], "caution": "Some of these results are doubtful; see the notes after them.", "structure": {"cell": {"a": 5.348, "c": 5.122}, "sites": [["Ag", "1a", 0, 0, 0], ["Co", "1d", "1/3", "2/3", 0.5], ["Rh", "1f", "2/3", "1/3", 0.5], ["F", "6l", 0.3605, 0.0088, 0.7062]], "relaxed_in": "r²SCAN+U (U = 2.3 eV on Co)", "starting_structure": "a calculated one from the Alexandria database"}, "values": {"conductivity_W_per_m_K": 1.1, "conductivity_by_axis_W_per_m_K": {"a": 1.3, "b": 1.3, "c": 0.62}, "isotopically_pure_conductivity_W_per_m_K": 1.1, "conductivity_in_100_nm_grains_W_per_m_K": 1.0, "conductivity_by_axis_within_one_100_nm_grain_W_per_m_K": {"a": 1.3, "b": 1.3, "c": 0.58}, "frequency_below_which_heat_is_carried_in_100_nm_grains_cm-1": {"50%": 50, "90%": 189}, "percent_of_heat_by_the_lowest_three_branches_in_100_nm_grains": 76, "lattice_thermal_diffusivity_mm2_per_s": 0.39, "isochoric_heat_capacity_MJ_per_m3_K": 2.81, "heat_carriers": {"median_free_path_nm": 3.9, "median_speed_km_per_s": 1.7, "median_lifetime_ps": 1.9, "percent_of_heat_capacity_that_carries_half_the_heat": 1.5}, "heat_carriers_along_the_best_direction": {"median_speed_km_per_s": 1.4, "median_lifetime_ps": 1.9, "percent_of_heat_capacity_that_carries_half_the_heat": 0.96}, "heat_carriers_along_the_worst_direction": {"median_speed_km_per_s": 1.2, "median_lifetime_ps": 2.4, "percent_of_heat_capacity_that_carries_half_the_heat": 0.61}, "frequency_below_which_heat_is_carried_cm-1": {"50%": 47, "90%": 181}, "percent_of_heat_by_frequency_cm-1": {"0 to 25": 17, "25 to 50": 37, "50 to 75": 22, "75 to 100": 5, "100 to 125": 4, "125 to 150": 2, "150 to 175": 2, "175 to 200": 3, "200 to 225": 2, "225 to 250": 1, "over 250": 5}, "percent_of_heat_by_branch": {"1": 20, "2": 30, "3": 29, "4": 2, "5": 1, "6": 3, "7 to 27": 17}, "modes_that_carry_the_most_heat": [{"branch": 3, "at": "q = (1/11, 0, 0)", "equivalent_wavevectors": 6, "frequency_cm-1": 29, "speed_km_per_s": 4.4, "lifetime_ps": 10, "percent_of_heat": 7.3}, {"branch": 3, "at": "q = (1/11, 0, 1/11)", "equivalent_wavevectors": 12, "frequency_cm-1": 35, "speed_km_per_s": 4.0, "lifetime_ps": 3.7, "percent_of_heat": 3.7}, {"branch": 1, "at": "q = (1/11, 0, 1/11)", "equivalent_wavevectors": 12, "frequency_cm-1": 14, "speed_km_per_s": 1.6, "lifetime_ps": 18, "percent_of_heat": 3.0}, {"branch": 2, "at": "q = (1/11, 0, 1/11)", "equivalent_wavevectors": 12, "frequency_cm-1": 17, "speed_km_per_s": 2.0, "lifetime_ps": 8.8, "percent_of_heat": 2.3}, {"branch": 2, "at": "q = (1/11, 0, 0)", "equivalent_wavevectors": 6, "frequency_cm-1": 14, "speed_km_per_s": 2.1, "lifetime_ps": 11, "percent_of_heat": 1.9}, {"branch": 3, "at": "q = (0, 0, 1/11)", "equivalent_wavevectors": 2, "frequency_cm-1": 18, "speed_km_per_s": 3.0, "lifetime_ps": 15, "percent_of_heat": 1.7}, {"branch": 1, "at": "q = (1/11, 0, 0)", "equivalent_wavevectors": 6, "frequency_cm-1": 11, "speed_km_per_s": 1.6, "lifetime_ps": 17, "percent_of_heat": 1.6}, {"branch": 2, "at": "q = (1/11, 1/11, 0)", "equivalent_wavevectors": 6, "frequency_cm-1": 23, "speed_km_per_s": 2.1, "lifetime_ps": 13, "percent_of_heat": 1.6}], "heat_capacity_weighted_anharmonic_linewidth_percent_of_frequency": 7.3, "that_linewidth_without_four_phonon_scattering_percent": 4.6, "cubic_forces_at_classical_thermal_displacements_percent_of_harmonic": 29, "four_phonon_percent_of_heat_carrying_phonons_scattering": 25, "tunnelling_percent_of_conductivity": 34}, "ground_state": {"method": "r²SCAN+U", "program": "dft", "energy_above_hull_meV_per_atom": 24, "magnetic_order": "ferromagnetic", "kind_of_order_is_decided_in_this_method": false}, "notes_on_the_results": {"notes": ["The conductivity would be 25% higher without four-phonon scattering, and unchanged in the relaxation-time approximation.", "Our own correction for the longest sound waves, which phono3py's mesh samples poorly, gives 6% of the conductivity.", "The grains' walls are taken to scatter every phonon. The conductivity in grains includes 0.37 W/(m K) of tunnelling, which was calculated again with the walls' scattering added to the modes' widths. The values by axis within one grain include tunnelling.", "Tunnelling isn't calculated again for the mean values without four-phonon scattering and with one isotope of each element, but is held at 0.37 W/(m K).", "By the fitted force constants, the lowest optical mode at Γ is 84 cm⁻¹, with 42% of its kinetic energy on F, 41% on Ag and 14% on Rh; and the lowest mode of the waves that double the cell, at L, is 40 cm⁻¹, with 56% of its kinetic energy on Ag, 17% on Co, 15% on F and 12% on Rh. Under 40 cm⁻¹ the fit can be off by tens of cm⁻¹, and can hide a weak instability. A mode can be low because its atoms are heavy, so these shares needn't show which atom is held most loosely.", "At 600 K its phonons are strongly damped. Heat then also shifts their frequencies, which is left out, and can change the value by a third or more.", "A separate calculation of its harmonic spectrum, by frozen waves, found no imaginary mode at its own wavevectors.", "The remaining notes are on the crystal's structure and ground state.", "The magnetic order is undecided, since the lowest states are too close to rank with confidence."]}, "run_times": {"this_property": ["Drawing of randomly displaced supercells: 1 s on 4 vCPUs (AMD EPYC).", "r²SCAN+U single point, 120 runs (spin-polarised): from 11 s (45 atoms, 6 k-points) to 1.8 min (45 atoms, 12 k-points) on 16 vCPUs (AMD EPYC), summing to 49 min.", "r²SCAN+U single point, 42 runs (27 atoms, spin-polarised): from 30 s (2×2×2 k-mesh) to 75 s (12 k-points) on 4 vCPUs (AMD EPYC), summing to 32 min.", "PBEsol+U single point, 5 runs (9 atoms, spin-polarised): from 7 s (4×4×4 k-mesh, light settings) to 24 s (392 k-points) on 4 vCPUs (AMD EPYC), summing to 55 s.", "PBEsol+U search for the lowest filling of the orbitals, 2 runs (9 atoms, 3×3×3 k-mesh, spin-polarised, light settings): 5 to 17 s each on 4 vCPUs (AMD EPYC).", "PBEsol+U relaxation (9 atoms, 81 k-points, spin-polarised, 5 steps): 14 s on 4 vCPUs (AMD EPYC).", "PBEsol+U single point with band energies, 3 runs (9 atoms, 392 k-points, spin-polarised): from 20 s (bands at 26 k-points) to 28 s (bands at 67 k-points) on 4 vCPUs (AMD EPYC), summing to 70 s.", "PBEsol+U DFPT permittivity and Born charges with their ground state (9 atoms, 150 k-points, 6×6×6 k-mesh for the field's response in a reduced basis, 800-point k-mesh for the sum of the electric susceptibility, spin-polarised): 2.6 min on 16 vCPUs (AMD EPYC).", "phono3py and FourPhonon, phonon Boltzmann transport with three-phonon scattering and randomly sampled four-phonon processes, after a fit of force constants to given forces (9 atoms, 1,331 three-phonon q-points): 4.8 min on 16 vCPUs (AMD EPYC).", "Together these used 17 vCPU-hours."]}}